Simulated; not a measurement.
{"compound": "Fe(tmeda)(hfac)2", "formula": "C16H18F12FeN2O4", "g_per_mol": 586.2, "ligands_with_charges_guessed_from_their_bond_lengths": {"tmeda": "CN(C)CCN(C)C, bound by 2 N", "hfac": "FC(F)(F)C(=O)C=C([O-])C(F)(F)F, bound by 2 O"}, "crystal": "The start is a measured structure (at 104 K, Barreca et al., 2012, doi:10.1039/c1dt11342a; COD 7017701). As it's used here, it's in P2_1/c and is made of molecules, with 4 C16H18F12FeN2O4 in a primitive cell.", "method": "Plane-wave PAW DFT in VASP 6.6.1, at 520 eV, without spin–orbit coupling. rev-vdW-DF2 relaxed the crystal, with its cell and in its starting symmetry unless a mode at Γ proved clearly unstable, and the free molecule. r²SCAN-D4, r²SCAN+rVV10 and, in all but the dearest crystals, PBE0-D4 are single points on those structures. The compound is taken to stay this crystal and to evaporate whole: melting, other crystal forms, the loss of a ligand and decomposition weren't calculated, so a value doesn't show that it can be sublimed. Each molecule is in a cube that keeps it over 9 Å from its images, with a dipole correction. The crystal's k-mesh is 2×2×1 for its energies, in a primitive cell of 10.3×13.0×17.1 Å, and repeats over at least 10.5 Å for its relaxation. PBE0's exact exchange is cut off at 7 Å in both phases. No larger or smaller molecule was tried in the vapour. Its vibrations weren't calculated, so it has no vapour pressure, and the crystal's stability is untested.", "known_errors": ["In a check against measurements, rev-vdW-DF2 met our marks for enthalpies and temperatures, but missed our mark for changes between like compounds. They're mostly halides, carbonyls, cyclopentadienyls and β-diketonates, with no amide or alkoxide. Some vibrations, single points and gases' shapes were redone after its first scores.", "On 69 measured crystals the enthalpy's mean error was 13% in rev-vdW-DF2, 13% in r²SCAN-D4, 19% in r²SCAN+rVV10 and 11% in PBE0-D4, with biases of +8%, +3%, +17% and +3%. Part of that is the measurements', as two of one compound differ by 13% on average, in the 39 that have several. In rev-vdW-DF2 the change between 92 like pairs was off by 14 kJ/mol (81% of its mean size), with the right sign in 40 of the 53 changes of 10 kJ/mol or more.", "On 29, the kelvins at which a measured pressure is reached were off by 8%, 12%, 8% and 12%, in that order of methods, and the pressures by a mean 1.0, 1.6, 1.0 and 1.7 powers of ten. For the 16 metal-organics, hypothetical packings included, log10 of the calculated pressure over the measured one averaged +1.2, +1.9, +0.1 and +2.4, and 9 M(acac)3's entropies of sublimation were 12 to 20% too high, which r²SCAN+rVV10's high enthalpies offset.", "Hypothetical packings were off by 24% in 25 enthalpies and 15% in 6 temperatures, in rev-vdW-DF2. The worst temperature, ZrBr4's, was off by -44%.", "A second DFT program, our DFT code, repeated 44 early crystals' static energies on the same structures. It differed by a mean 1.5% in r²SCAN+rVV10, but was always lower in rev-vdW-DF2: by 4 to 7% for compounds with carbon, and by up to 18% for halides.", "In small crystals, 680 eV (six tested) or finer grids (five) moved the static energies by 0.6% at most. Another 3 Å on the least vacuum and the mesh's least repeat (eleven) moved them by up to 0.3%, or 2% in SbI3. A larger cell for the vibrations moved six crystals' entropies by up to 1.6%, and their lowest optical modes by up to 7%, but in 39 whose first cell had forces of over 0.04 eV/Å it moved the entropy by up to 6%, and in 17 of those a low mode by 10 to 58%. ", "For a random 30 early molecules of over 35 atoms, a longer search of the gas's shapes, from another seed, gained at most 0.6 kJ/mol (0.3% of the static energy). "], "spin": {"net_unpaired_electrons": "4", "about": "The lowest that was found in r²SCAN, for the molecule in its starting shape. It's held in both phases, with the crystal's molecules parallel.", "others_in_kJ_per_mol_above_it": {"0": 99, "2": 100}}, "sublimation": [{"change": "Fe(tmeda)(hfac)2, crystal → Fe(tmeda)(hfac)2, gas", "static_energy_kJ_per_mol": {"rev-vdW-DF2": 131.7, "r²SCAN-D4": 124.4, "r²SCAN+rVV10": 153.1, "PBE0-D4": 104.9, "range": "48.2 kJ/mol, 38% of their mean size"}, "enthalpy_at_298_K_kJ_per_mol_guessed_as_2RT_less": {"rev-vdW-DF2": 126.7, "r²SCAN-D4": 119.5, "r²SCAN+rVV10": 148.1, "PBE0-D4": 100.0, "range": "48.1 kJ/mol, 39% of their mean size"}}], "parts_of_the_first_static_energy_kJ_per_mol": {"parting_the_rigid_molecules_in_rev-vdW-DF2": 140.9, "their_relaxing_in_the_gas_in_rev-vdW-DF2": -9.2, "the_D4_term_of_r²SCAN-D4": 75.0, "the_D4_term_of_PBE0-D4": 117.2}, "in_rev-vdW-DF2": {"mean_bonds_Å": {"measured": {"Fe–O": 2.082, "Fe–N": 2.217}, "relaxed_crystal": {"Fe–O": 2.031, "Fe–N": 2.224}, "gas": {"Fe–O": 2.013, "Fe–N": 2.267}}, "crystal": {"density_g_per_cm3": 1.771, "short_contacts_between_molecules_Å": {"F···H": 2.41, "F···F": 2.91, "F···C": 3.22}, "space_group": "P2_1/c", "hall_symbol": "-P 2ybc", "cell_Å_and_degrees": [13.034, 10.335, 18.076, 90.0, 115.47, 90.0], "fractional_sites": "Fe 0.2501 0.1153 0.6528; F 0.4067 0.3321 0.5094; F 0.5586 0.2129 0.5744; F 0.4422 0.1674 0.4468; F 0.2104 0.7960 0.4108; F 0.1247 0.7571 0.4899; F 0.3034 0.7022 0.5306; F 0.2545 0.6255 0.7080; F 0.1969 0.4995 0.7809; F 0.3753 0.4955 0.8009; F 0.1553 0.2900 0.4087; F 0.9888 0.3428 0.4028; F 0.1215 0.4906 0.4325; O 0.3768 0.1608 0.6174; O 0.2378 0.9442 0.5930; O 0.2631 0.2834 0.7112; O 0.1467 0.2069 0.5489; N 0.3677 0.0259 0.7712; N 0.1176 0.0409 0.6881; C 0.3276 0.0085 0.5075; C 0.1850 0.4263 0.5952; C 0.3791 0.1204 0.5517; C 0.2638 0.9268 0.5333; C 0.2374 0.3962 0.6786; C 0.1469 0.3285 0.5357; C 0.4464 0.2077 0.5198; C 0.2246 0.7958 0.4900; C 0.2665 0.5050 0.7416; C 0.1031 0.3643 0.4452; C 0.4153 0.9025 0.7581; C 0.4636 0.1125 0.8192; C 0.0261 0.9720 0.6198; C 0.0664 0.1492 0.7141; C 0.2951 0.0046 0.8149; C 0.1791 0.9509 0.7574; H 0.3384 0.9835 0.4528; H 0.1751 0.5272 0.5762; H 0.4601 0.9209 0.7197; H 0.3475 0.8323 0.7266; H 0.4760 0.8614 0.8172; H 0.5178 0.0687 0.8794; H 0.4312 0.2060 0.8285; H 0.5149 0.1279 0.7850; H 0.9603 0.9370 0.6385; H 0.0619 0.8898 0.6006; H 0.9869 0.0386 0.5678; H 0.0270 0.2173 0.6629; H 0.1314 0.2010 0.7660; H 0.0003 0.1124 0.7318; H 0.2856 0.0985 0.8401; H 0.3372 0.9380 0.8675; H 0.1886 0.8582 0.7310; H 0.1281 0.9317 0.7920"}, "gas": {"Fe(tmeda)(hfac)2": {"search": "The learned potential OrbMol-v2 relaxed 16 shaken starts, with any groups turned, and no other isomer tried. DFT relaxed the shape that it has in the crystal's start, and the potential's lowest. The second ended lower, by 0.3 kJ/mol.", "ligand_atoms_at_bonding_distance": "Fe has 2 N and 4 O", "dipole_D_in_r²SCAN": 7.86, "structure_Å": "Fe -0.380 -0.260 0.774; F -1.476 3.612 -1.865; F 0.637 4.187 -2.049; F -0.088 2.345 -3.002; F 3.186 3.590 1.851; F 3.471 1.512 2.508; F 2.036 2.806 3.552; F -2.521 -3.135 -3.206; F -3.205 -3.605 -1.171; F -3.687 -1.659 -2.069; F 2.805 -0.488 -2.532; F 3.183 -2.446 -1.611; F 2.094 -2.320 -3.516; O -0.656 1.288 -0.487; O 0.837 0.944 1.831; O -1.637 -1.491 -0.200; O 1.089 -0.992 -0.395; N -2.159 0.276 2.073; N -0.046 -1.783 2.419; C 1.111 2.725 0.244; C -0.230 -2.123 -2.040; C 0.089 2.312 -0.625; C 1.417 2.003 1.399; C -1.440 -2.018 -1.352; C 0.958 -1.597 -1.510; C -0.201 3.124 -1.892; C 2.540 2.489 2.319; C -2.712 -2.607 -1.968; C 2.262 -1.715 -2.307; C -1.904 1.535 2.802; C -3.396 0.434 1.281; C 1.364 -1.823 2.860; C -0.433 -3.132 1.959; C -2.282 -0.866 3.008; C -0.922 -1.324 3.522; H 1.688 3.614 0.006; H -0.212 -2.605 -3.013; H -1.763 2.348 2.076; H -0.994 1.458 3.409; H -2.763 1.782 3.455; H -4.254 0.674 1.939; H -3.600 -0.489 0.727; H -3.256 1.250 0.559; H 1.497 -2.558 3.678; H 1.672 -0.828 3.201; H 1.995 -2.112 2.009; H 0.201 -3.416 1.107; H -1.477 -3.147 1.627; H -0.292 -3.871 2.771; H -2.779 -1.684 2.463; H -2.934 -0.600 3.865; H -0.406 -0.493 4.027; H -1.060 -2.129 4.272"}}}, "run_times": ["r²SCAN single point on a molecule, to choose its spin, in VASP, 3 runs (53 atoms): 129 to 744 s each on 16 vCPUs (AMD EPYC, Intel Xeon).", "rev-vdW-DF2 relaxation of a crystal and its cell in VASP (212 atoms): 6,300 s on 32 vCPUs (AMD EPYC).", "single points on a crystal, up to r²SCAN+rVV10, in VASP (212 atoms): 1,987 s on 32 vCPUs (AMD EPYC).", "single points on a crystal, up to PBE0, in VASP (212 atoms): 35,978 s on 32 vCPUs (AMD EPYC).", "rev-vdW-DF2 single point on a molecule in its crystal's shape, in VASP (53 atoms): 1,225 s on 16 vCPUs (Intel Xeon).", "a search of a molecule's shapes, with the learned potential OrbMol-v2 (53 atoms): 86 s on 8 vCPUs (AMD EPYC).", "rev-vdW-DF2 relaxation of a molecule in VASP, 2 runs (53 atoms): 2,925 to 4,323 s each on 16 vCPUs (AMD EPYC).", "single points on a molecule, up to r²SCAN+rVV10, in VASP (53 atoms): 2,375 s on 16 vCPUs (AMD EPYC).", "single points on a molecule, up to PBE0, in VASP (53 atoms): 2,413 s on 16 vCPUs (AMD EPYC)."]}